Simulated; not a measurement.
{"formula": "CdO", "space_group": "P6_3mc", "property": "band gap", "method": {"name": "HSE06, without phonons or spin–orbit coupling, but for the values that name the coupling", "program": "dft", "known_error": "In our tests on 31 oxides and halides of Zn, Cd, Ga, In, Ge, Sn or Sb, HSE06's gap was nearly always narrower than the measured one, by 0.55 eV on average."}, "notes": ["The change that spin–orbit coupling makes to the gap is from HSE06 made self-consistent with it."], "caution": "The crystal's structure or ground state is in some doubt; see the notes after the results.", "structure": {"cell": {"a": 3.652, "c": 5.626}, "sites": [["Cd", "2b", "1/3", "2/3", 0], ["O", "2b", "1/3", "2/3", 0.3947]], "relaxed_in": "r²SCAN", "starting_structure": "a calculated one from the Open Quantum Materials Database"}, "values": {"band_gap_eV": 1.11, "gap_type": "direct", "valence_top_at": "Γ", "conduction_bottom_at": "Γ", "least_direct_gap_eV": 1.11, "band_gap_with_spin_orbit_eV": 1.09, "least_direct_gap_with_spin_orbit_eV": 1.09}, "measured": ["Measured on CdO (Fm-3m): optical gap 2.5 eV (direct).", "Measured on CdO (phase not stated): optical gap 2.1 eV (table mostly from optical gaps).", "Measured on CdO (Fm-3m): optical gap 2.5 eV.", "Measured on CdO (Fm-3m): smallest direct gap 2.26 eV (polycrystal, optical, degenerate n-type, annealed at 900 C, Burstein shifted, photocurrent spectroscopy).", "Measured on CdO (Fm-3m): smallest direct gap 2.26 eV (polycrystal, optical, degenerate n-type, annealed at 900 C, Burstein-shifted, photocurrent spectroscopy).", "Measured on CdO (Fm-3m): smallest direct gap 2.35 eV (295 K)."], "ground_state": {"method": "r²SCAN", "program": "dft", "energy_above_hull_meV_per_atom": 78, "band_gap_eV": 0.18, "magnetic_order": "none"}, "notes_on_the_results": {"notes": ["The remaining notes are on the crystal's structure and ground state.", "The crystal's relaxation began in space group Cmc2_1 with 4 atoms in the primitive cell, and ended within 0.03 Å of the higher symmetry of space group P6_3mc.", "Started from a learned potential's guess instead, DFT relaxes the crystal into another form, with space group P6_3/mmc and 15.32 Å³ per atom, which is 30 meV per atom lower.", "The crystal lies 78 meV per atom above another structure of this formula, a measured one (COD 9006671) in space group Fm-3m."]}, "run_times": {"this_property": ["HSE06 single point (4 atoms, 256 k-points): 14 s on 16 vCPUs (AMD EPYC).", "r²SCAN+SOC single point with band energies (4 atoms, 180 k-points, with a search for the band edges over many further k-points): 17 s on 4 vCPUs (AMD EPYC).", "HSE06+SOC single point (4 atoms, 256 k-points): 52 s on 16 vCPUs (AMD EPYC).", "Together these used 19 vCPU-minutes."]}}